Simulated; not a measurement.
{"formula": "Na2Al2Si3O10·2H2O", "space_group": "Fdd2", "property": "elastic stiffness", "method": {"name": "r²SCAN, from the stresses under strains of about 1% with the atoms relaxed, at 0 K", "program": "dft", "known_error": "In our tests of r²SCAN on semiconductors and insulators without moments, the bulk modulus was typically 6% from the measured one (167 crystals), and the shear modulus 4%, mostly too high (57)."}, "notes": ["The constants are the independent ones, in Voigt's notation, with x along a and y in the plane of a and b.", "The first three moduli are a polycrystal's, as Hill's means of Reuss's and Voigt's bounds, and they give the sound speeds and the Debye temperature. The hydrostatic bulk modulus is a single crystal's, in the limit of zero pressure. The minimum conductivity is Cahill's estimate of what vibrations alone would carry in the same solid fully disordered, at high temperature, and isn't the crystal's.", "An elastically stable crystal can still have unstable vibrations.", "The remaining notes are on the crystal's structure and ground state.", "The gap in r²SCAN is typically 20 to 30% too narrow, by our tests."], "caution": "The crystal's structure or ground state is in some doubt; see the notes after the results.", "values": {"bulk_modulus_GPa": 53.7, "shear_modulus_GPa": 33.5, "young_modulus_GPa": 83.2, "poisson_ratio": 0.24, "elastically_stable": true, "elastic_constants_GPa": {"C11": 78.2, "C12": 28.3, "C13": 37.3, "C22": 80.0, "C23": 36.7, "C33": 142, "C44": 28.5, "C55": 27.7, "C66": 53.1}, "density_g_per_cm3": 2.26, "hydrostatic_bulk_modulus_GPa": 51.4, "bulk_modulus_bounds_GPa": [51.4, 56.1], "shear_modulus_bounds_GPa": [31.9, 35.0], "universal_anisotropy_index": 0.57, "bulk_over_shear_modulus": 1.6, "young_moduli_along_x_y_z_GPa": [63.5, 65.4, 116], "linear_compressibilities_along_x_y_z_per_TPa": [8.52, 8.26, 2.67], "longitudinal_sound_speed_km_per_s": 6.6, "transverse_sound_speed_km_per_s": 3.85, "mean_sound_speed_km_per_s": 4.27, "debye_temperature_K": 553, "minimum_lattice_thermal_conductivity_W_per_m_K": 1.5}, "measured": ["Measured: Poisson's ratio 0.25 (natrolite, isotropic polycrystalline average).", "Measured: Poisson's ratio 0.25 (natrolite).", "Measured: bulk modulus 48.9 GPa (natrolite, single crystal, 298 K, adiabatic).", "Measured: bulk modulus 46.6 GPa (natrolite).", "Measured: density 2.15 g/cm³ (natrolite).", "Measured: density 2.25 g/cm³ (natrolite, specific gravity).", "Measured: density 2.25 g/cm³ (natrolite).", "Measured: longitudinal speed of sound 6.11 km/s (natrolite, isotropic polycrystalline average).", "Measured: longitudinal speed of sound 6.11 km/s (natrolite).", "Measured: shear modulus 28 GPa (natrolite).", "Measured: shear modulus 28 GPa (natrolite, isotropic polycrystalline average).", "Measured: transverse speed of sound 3.53 km/s (natrolite, isotropic polycrystalline average).", "Measured: transverse speed of sound 3.53 km/s (natrolite)."], "structure": {"cell": {"a": 18.266, "b": 18.591, "c": 6.585}, "sites": [["Na", "16b", 0.0297, 0.2193, 0], ["Al", "16b", 0.0366, 0.4054, 0.2523], ["H", "16b", 0.051, 0.3562, 0.8309], ["H", "16b", 0.1026, 0.3118, 0.6875], ["Si", "8a", 0, 0, 0.3672], ["Si", "16b", 0.0975, 0.0382, 0.9944], ["O", "16b", 0.0225, 0.4308, 0.0002], ["O", "16b", 0.0449, 0.0978, 0.8914], ["O", "16b", 0.0559, 0.3108, 0.7567], ["O", "16b", 0.0702, 0.0226, 0.2277], ["O", "16b", 0.0687, 0.3167, 0.2577], ["O", "16b", 0.0984, 0.4641, 0.3672]], "relaxed_in": "r²SCAN", "starting_structure": "a measured one from the Crystallography Open Database"}, "ground_state": {"method": "r²SCAN", "program": "dft", "energy_above_hull_meV_per_atom": 0, "magnetic_order": "none"}, "notes_on_the_results": {"notes": ["The remaining notes are on the crystal's structure and ground state.", "Learned potentials relaxed some other structures of this formula and put them higher, and DFT didn't calculate them, so one may still be lower."]}, "run_times": {"this_property": ["r²SCAN relaxation in a fixed cell for the elastic constants, 7 runs (46 atoms, 45 k-points): from 33 s (4 steps) to 58 s (6 steps) on 16 vCPUs (AMD EPYC), summing to 5.8 min."]}}